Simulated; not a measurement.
{"formula": "KIO3", "space_group": "R3", "property": "infrared spectrum", "method": {"name": "r²SCAN, from the harmonic vibrations at Γ and the Born charges", "program": "dft", "known_error": "In our tests of r²SCAN on 200 measured infrared and Raman lines of 41 crystals, half of the frequencies were within 1.6% and nine in ten within 7%, soft ones worst, but no intensity was compared with a measurement."}, "notes": ["By symmetry, the optical modes are 19A + 19E, seen in both Raman and infrared spectra.", "Only a few kinds of bond are examined in naming a mode's motion, so it may also stretch others.", "The lines are at their harmonic, transverse frequencies, and a negative one is imaginary. Stability away from Γ wasn't calculated. Intensities are areas, averaged over directions and for a mole of the formula as it's written. A relative one has the largest as 100. Brackets give the direction of the field that is absorbed. Only the main shares of the kinetic energy are given.", "The values leave out spin–orbit coupling.", "The remaining notes are on the crystal's structure and ground state.", "The gap in r²SCAN is typically 20 to 30% too narrow, by our tests.", "With spin–orbit coupling a gap in r²SCAN is usually too narrow, so it needn't be nearer the real one than the gap without."], "caution": "Some of these results are doubtful; see the notes after them.", "values": {"infrared_active_lines": 38, "strongest_line_cm-1": 720, "its_intensity_km_per_mol": 1369, "total_intensity_km_per_mol": 2324, "highest_polar_longitudinal_frequency_cm-1": 815, "lines": [{"frequency_cm-1": -15, "symmetry": "E (⊥ c)", "relative_intensity": 1, "raman_active": true, "kinetic_energy": "O 64%, K 25%"}, {"frequency_cm-1": 57, "symmetry": "A (∥ c)", "relative_intensity": 0, "raman_active": true, "kinetic_energy": "I 50%, O 34%, K 16%", "motion": "shifts IO₃ groups"}, {"frequency_cm-1": 64, "symmetry": "A (∥ c)", "relative_intensity": 0, "raman_active": true, "kinetic_energy": "K 50%, I 25%, O 24%"}, {"frequency_cm-1": 70, "symmetry": "E (⊥ c)", "relative_intensity": 0, "raman_active": true, "kinetic_energy": "I 54%, O 28%, K 19%", "motion": "shifts IO₃ groups"}, {"frequency_cm-1": 77, "symmetry": "E (⊥ c)", "relative_intensity": 2, "raman_active": true, "kinetic_energy": "K 66%, I 20%"}, {"frequency_cm-1": 78, "symmetry": "A (∥ c)", "relative_intensity": 0, "raman_active": true, "kinetic_energy": "K 44%, I 30%, O 26%"}, {"frequency_cm-1": 79, "symmetry": "E (⊥ c)", "relative_intensity": 0, "raman_active": true, "kinetic_energy": "K 51%, O 28%, I 20%"}, {"frequency_cm-1": 86, "symmetry": "A (∥ c)", "relative_intensity": 0, "raman_active": true, "kinetic_energy": "K 58%, O 25%, I 16%"}, {"frequency_cm-1": 90, "symmetry": "E (⊥ c)", "relative_intensity": 0, "raman_active": true, "kinetic_energy": "K 41%, I 30%, O 29%"}, {"frequency_cm-1": 94, "symmetry": "A (∥ c)", "relative_intensity": 2, "raman_active": true, "kinetic_energy": "K 64%, O 21%, I 15%"}, {"frequency_cm-1": 103, "symmetry": "A (∥ c)", "relative_intensity": 0, "raman_active": true, "kinetic_energy": "O 48%, I 28%, K 24%"}, {"frequency_cm-1": 108, "symmetry": "E (⊥ c)", "relative_intensity": 0, "raman_active": true, "kinetic_energy": "O 49%, K 31%, I 20%"}, {"frequency_cm-1": 119, "symmetry": "A (∥ c)", "relative_intensity": 0, "raman_active": true, "kinetic_energy": "O 86%", "motion": "turns IO₃ groups"}, {"frequency_cm-1": 127, "symmetry": "E (⊥ c)", "relative_intensity": 0, "raman_active": true, "kinetic_energy": "O 49%, K 40%"}, {"frequency_cm-1": 133, "symmetry": "E (⊥ c)", "relative_intensity": 3, "raman_active": true, "kinetic_energy": "K 54%, O 30%, I 16%"}, {"frequency_cm-1": 140, "symmetry": "A (∥ c)", "relative_intensity": 1, "raman_active": true, "kinetic_energy": "K 61%, O 29%"}, {"frequency_cm-1": 162, "symmetry": "E (⊥ c)", "relative_intensity": 0, "raman_active": true, "kinetic_energy": "O 37%, I 32%, K 31%"}, {"frequency_cm-1": 163, "symmetry": "A (∥ c)", "relative_intensity": 0, "raman_active": true, "kinetic_energy": "O 65%, K 33%", "motion": "turns IO₃ groups"}, {"frequency_cm-1": 167, "symmetry": "E (⊥ c)", "relative_intensity": 2, "raman_active": true, "kinetic_energy": "O 68%, K 18%", "motion": "turns IO₃ groups"}, {"frequency_cm-1": 169, "symmetry": "A (∥ c)", "relative_intensity": 0, "raman_active": true, "kinetic_energy": "O 54%, I 30%, K 16%", "motion": "turns IO₃ groups"}, {"frequency_cm-1": 181, "symmetry": "A (∥ c)", "relative_intensity": 0, "raman_active": true, "kinetic_energy": "O 59%, I 35%", "motion": "turns IO₃ groups"}, {"frequency_cm-1": 189, "symmetry": "E (⊥ c)", "relative_intensity": 0, "raman_active": true, "kinetic_energy": "O 68%, I 29%", "motion": "turns IO₃ groups"}, {"frequency_cm-1": 294, "symmetry": "E (⊥ c)", "relative_intensity": 7, "raman_active": true, "kinetic_energy": "O 90%", "motion": "bends IO₃ groups"}, {"frequency_cm-1": 313, "symmetry": "A (∥ c)", "relative_intensity": 0, "raman_active": true, "kinetic_energy": "O 91%", "motion": "bends IO₃ groups"}, {"frequency_cm-1": 320, "symmetry": "E (⊥ c)", "relative_intensity": 1, "raman_active": true, "kinetic_energy": "O 91%", "motion": "bends IO₃ groups"}, {"frequency_cm-1": 323, "symmetry": "A (∥ c)", "relative_intensity": 3, "raman_active": true, "kinetic_energy": "O 89%", "motion": "bends IO₃ groups"}, {"frequency_cm-1": 328, "symmetry": "E (⊥ c)", "relative_intensity": 0, "raman_active": true, "kinetic_energy": "O 93%", "motion": "bends IO₃ groups"}, {"frequency_cm-1": 341, "symmetry": "A (∥ c)", "relative_intensity": 9, "raman_active": true, "kinetic_energy": "O 83%, I 16%", "motion": "bends IO₃ groups"}, {"frequency_cm-1": 359, "symmetry": "A (∥ c)", "relative_intensity": 0, "raman_active": true, "kinetic_energy": "O 84%", "motion": "bends IO₃ groups"}, {"frequency_cm-1": 367, "symmetry": "E (⊥ c)", "relative_intensity": 0, "raman_active": true, "kinetic_energy": "O 87%", "motion": "bends IO₃ groups"}, {"frequency_cm-1": 720, "symmetry": "E (⊥ c)", "relative_intensity": 100, "raman_active": true, "kinetic_energy": "O 87%", "motion": "stretches I–O antisymmetrically"}, {"frequency_cm-1": 727, "symmetry": "A (∥ c)", "relative_intensity": 0, "raman_active": true, "kinetic_energy": "O 89%", "motion": "stretches I–O"}, {"frequency_cm-1": 728, "symmetry": "E (⊥ c)", "relative_intensity": 14, "raman_active": true, "kinetic_energy": "O 88%", "motion": "stretches I–O"}, {"frequency_cm-1": 751, "symmetry": "A (∥ c)", "relative_intensity": 16, "raman_active": true, "kinetic_energy": "O 92%", "motion": "stretches I–O symmetrically"}, {"frequency_cm-1": 762, "symmetry": "A (∥ c)", "relative_intensity": 1, "raman_active": true, "kinetic_energy": "O 86%", "motion": "stretches I–O antisymmetrically"}, {"frequency_cm-1": 763, "symmetry": "E (⊥ c)", "relative_intensity": 0, "raman_active": true, "kinetic_energy": "O 86%", "motion": "stretches I–O antisymmetrically"}, {"frequency_cm-1": 797, "symmetry": "E (⊥ c)", "relative_intensity": 1, "raman_active": true, "kinetic_energy": "O 91%", "motion": "stretches I–O"}, {"frequency_cm-1": 797, "symmetry": "A (∥ c)", "relative_intensity": 0, "raman_active": true, "kinetic_energy": "O 92%", "motion": "stretches I–O"}]}, "structure": {"cell": {"a": 12.571, "c": 7.798}, "sites": [["K", "3a", 0, 0, 0], ["K", "9b", 0.0098, 0.5204, 0.0014], ["I", "3a", 0, 0, 0.5081], ["I", "9b", 0.157, 0.334, 0.8366], ["O", "9b", 0.0364, 0.8944, 0.6172], ["O", "9b", 0.0484, 0.7749, 0.9861], ["O", "9b", 0.0839, 0.4157, 0.5743], ["O", "9b", 0.1844, 0.0585, 0.2701]], "relaxed_in": "r²SCAN", "starting_structure": "a calculated one from the Materials Project"}, "ground_state": {"method": "r²SCAN", "program": "dft", "energy_above_hull_meV_per_atom": 0, "magnetic_order": "none"}, "notes_on_the_results": {"notes": ["The Born charges, as means over directions and each element's atoms, are 1.23 for K, 3.58 for I and −1.60 for O. A line's dipole needn't follow from the mean Born charges, since their principal values run from 2.74 to 4.12 for I and from −2.91 to −0.87 for O.", "The lowest vibration at Γ, at 15i cm⁻¹, is too near zero to tell whether the crystal would distort."]}, "run_times": {"this_property": ["r²SCAN DFPT Γ-point phonons, permittivity and Born charges with their ground state (20 atoms, 3×3×3 k-mesh, further k-points of its own for the field's response): 78 s on 16 vCPUs (Intel Xeon)."]}}